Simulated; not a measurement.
{"formula": "EuSn2I6", "space_group": "R-3m", "property": "orbital make-up of the electronic states", "method": {"name": "r²SCAN+rVV10, with Löwdin's projections of the states", "program": "our DFT code", "known_error": "In our tests on 61 crystals, our DFT code and VASP agreed within 0.05 eV on a centre and 1 point on a share nine times in ten, but another choice of orbitals often changes a share by 10 to 60% of itself, and typically moves a centre by 0.1 eV, or by 0.3 for an early metal's d and 0.7 for a metal's p."}, "notes": ["Our DFT code projects the states on free atoms' orbitals, made orthogonal by Löwdin's method, and our own script averages over energy, so counts and shares are approximate.", "A shell's centre is the mean energy of the middle 80% of its filled states, over all its element's atoms, and its marks are the means around their 10% and 90% points. Its count includes its share of the bonds, so a formally empty shell has one too.", "Energies are from the valence-band top, and states are counted down to −12 eV, or −17 for Eu 5d, Sn 5s, Sn 5p and I 5p. A shell may have gaps between its marks, so its centre is a mean and needn't be a level. Weight in a distant band can pull a mark far out, and the centre too.", "The shares of the highest filled and the lowest empty state are means over any states that are degenerate with them. Those within 0.3 eV can differ, since a flatter band nearby can outweigh that state.", "The rest of the states lies in shells that aren't named, such as most elements' outer s, or in no orbital, as between the atoms. Most metals' empty p shells aren't projected on, so their neighbours' counts and shares take in part of that weight.", "The d shell of Eu is wide enough to take in part of the neighbours' states, so its weight in the filled states can be too high.", "These states are calculated without spin–orbit coupling, which would split Eu 4f, I 5p and Sn 5p, and could mix or swap the make-up of the band edges.", "The remaining notes are on the crystal's structure and ground state.", "r²SCAN can make the volume of a compound of divalent Eu 5% too small.", "r²SCAN puts europium's filled 4f states too high, so the real gap may be much wider than r²SCAN's.", "The ground state's two gaps alone don't show whether spin–orbit coupling has inverted the bands.", "With spin–orbit coupling a gap in r²SCAN+rVV10 is usually too narrow, unless the bands are inverted, so it needn't be nearer the real one than the gap without.", "r²SCAN+rVV10 can choose the wrong magnetic order, or give one to a crystal that really has none."], "caution": "The crystal's structure or ground state is in some doubt; see the notes after the results.", "structure": {"cell": {"a": 4.53, "c": 63.237}, "sites": [["Eu", "3a", 0, 0, 0], ["Sn", "6c", 0, 0, 0.445], ["I", "6c", 0, 0, 0.0827], ["I", "6c", 0, 0, 0.1927], ["I", "6c", 0, 0, 0.3037]], "relaxed_in": "r²SCAN+rVV10", "starting_structure": "a calculated one, made by putting other elements into a structure from the Materials Project or the Crystallography Open Database and relaxing it with the learned potential PET-OMat"}, "values": {"filled_shells": {"Eu 5d": {"electrons_per_atom": 1.3, "centre_eV": null, "lower_mark_eV": null, "upper_mark_eV": -3.3}, "Eu 4f": {"electrons_per_atom": 7.0, "centre_eV": -0.14, "lower_mark_eV": -0.2, "upper_mark_eV": -0.1}, "Sn 5s": {"electrons_per_atom": 2.0, "centre_eV": -7.07, "lower_mark_eV": -9.2, "upper_mark_eV": -2.0}, "Sn 5p": {"electrons_per_atom": 1.7, "centre_eV": null, "lower_mark_eV": null, "upper_mark_eV": -3.6}, "I 5p": {"electrons_per_atom": 5.2, "centre_eV": -3.79, "lower_mark_eV": -5.2, "upper_mark_eV": -2.6}}, "shares_within_0.3_eV_of_the_valence_band_top_percent": {"Eu 4f": 99, "I 5p": 1}, "shares_within_0.3_eV_of_the_conduction_band_bottom_percent": {"Sn 5p": 78, "I 5p": 8, "the rest": 14}, "shares_of_the_highest_filled_state_percent": {"Eu 4f": 95, "I 5p": 5}, "shares_of_the_lowest_empty_state_percent": {"Sn 5p": 81, "I 5p": 4, "the rest": 16}, "other_spins_edge_below_the_valence_band_top_eV": 1.8, "other_spins_edge_above_the_conduction_band_bottom_eV": 0.0, "top_and_bottom_have_opposite_spins": false}, "ground_state": {"method": "r²SCAN+rVV10", "program": "our DFT code", "energy_above_hull_meV_per_atom": 6, "magnetic_order": "ferromagnetic", "kind_of_order_is_decided_in_this_method": false}, "notes_on_the_results": {"notes": ["Part of Eu 5d lies far down, among the s bands, which pull its lower mark down to −13.9 eV, and can pull its centre too, which comes out at −5.40 eV, so neither is given as a value.", "Part of Sn 5p lies far down, among the s bands, which pull its lower mark down to −12.8 eV, and can pull its centre too, which comes out at −5.28 eV, so neither is given as a value.", "The remaining notes are on the crystal's structure and ground state.", "The magnetic order is undecided, since the lowest states are too close to rank with confidence."]}, "run_times": {"this_property": ["Our DFT code, r²SCAN+rVV10 single point with density of states (9 atoms, 8×8×8 k-mesh, 14×14×14 k-mesh for the density of states, spin-polarised): 3.2 min on 16 vCPUs (Intel Xeon)."]}}